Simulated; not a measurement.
{"formula": "C4H7N3O4S", "space_group": "P2_1/c", "property": "spin–orbit splittings at the band edges", "method": {"name": "r²SCAN with spin–orbit coupling", "program": "dft", "known_error": "In our tests on 11 semiconductors with no atom heavier than tellurium, r²SCAN's split-off energies were typically 5% under the measured ones (in Carrier and Wei, arXiv:cond-mat/0403409), while its gaps are usually too narrow, and its spin splittings have had only one test against measurement (Sakano et al., arXiv:1205.3005)."}, "notes": ["The bands, and so the gap, were made self-consistent with spin–orbit coupling, with no atom moved.", "The crystal has an inversion, which with time reversal keeps every level twofold, so no band's spins are split.", "Coordinates of k are in the reciprocal axes of the conventional cell.", "The remaining notes are on the crystal's structure and ground state.", "In a crystal of molecules, the gap in r²SCAN+rVV10 was typically 35 to 45% narrower than by G₀W₀ in our tests."], "structure": {"cell": {"a": 7.963, "b": 5.025, "c": 18.677, "beta": 112.5}, "sites": [["C", "4e", 0.0409, 0.2124, 0.4226], ["C", "4e", 0.2013, 0.6648, 0.9081], ["C", "4e", 0.2749, 0.0474, 0.5286], ["C", "4e", 0.3084, 0.6579, 0.9854], ["H", "4e", 0.0073, 0.5085, 0.1809], ["H", "4e", 0.1168, 0.479, 0.5729], ["H", "4e", 0.1732, 0.6205, 0.6657], ["H", "4e", 0.212, 0.6898, 0.3674], ["H", "4e", 0.3557, 0.0668, 0.59], ["H", "4e", 0.4131, 0.8033, 0.0126], ["H", "4e", 0.4476, -0.0333, 0.2803], ["O", "4e", 0.1332, 0.104, 0.7731], ["O", "4e", 0.3218, 0.0205, 0.2767], ["O", "4e", 0.3508, 0.0681, 0.7124], ["O", "4e", 0.4575, 0.0829, 0.8536], ["N", "4e", 0.0711, 0.0198, 0.378], ["N", "4e", 0.0907, 0.6128, 0.6088], ["N", "4e", 0.1448, 0.2274, 0.4989], ["S", "4e", 0.3185, 0.1639, 0.7806]], "relaxed_in": "r²SCAN+rVV10", "starting_structure": "a measured one from the Crystallography Open Database"}, "values": {"r²SCAN_gap_without_the_coupling_eV": 3.2, "r²SCAN_gap_with_the_coupling_eV": 3.2, "valence_top_at": "near k = (0, 0.17, 0)", "conduction_bottom_at": "zone-boundary point k = (0.5, 0.5, 0)", "valence_spin_splitting_meV": 0, "valence_spin_splitting_coefficient_α_eV_Å": 0, "conduction_spin_splitting_meV": 0, "conduction_spin_splitting_coefficient_α_eV_Å": 0}, "ground_state": {"method": "r²SCAN+rVV10", "program": "dft", "energy_above_hull_meV_per_atom": 146, "magnetic_order": "none"}, "notes_on_the_results": {"notes": ["Without the coupling, neither edge is a threefold level that lies clear of the other bands, so no split-off energy is given.", "The remaining notes are on the crystal's structure and ground state.", "Its volume ends 7% smaller than in the measured structure from which it began. The calculation leaves out thermal and zero-point expansion."]}, "run_times": {"this_property": ["r²SCAN single point, 2 runs (76 atoms): 5 s (18 k-points) and 26 s (70 k-points) on 16 vCPUs.", "r²SCAN single point with band energies, 2 runs (76 atoms, 18 k-points): 14 s (bands at 42 k-points) and 18 s (bands at 48 k-points) on 16 vCPUs (AMD EPYC).", "r²SCAN+SOC single point with band energies (76 atoms, 18 k-points, with a search for the band edges over many further k-points): 45 s on 16 vCPUs (Intel Xeon).", "Together these used 29 vCPU-minutes."]}}